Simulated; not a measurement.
{"formula": "LiCaYBr6", "space_group": "P-31c", "property": "point defect", "of": {"defect": "Zr on Y's site"}, "method": {"name": "DD-RSH-CAM supercell at one k-point, with the atoms held where r²SCAN+rVV10 left them after a search in PBEsol, and corrected for its size", "program": "VASP 6.6.1, with our DFT code for the band gap and the permittivities, and pydefect 0.10.1 for the correction", "known_error": "Seventeen donors' levels were 0.19 eV from measured ones on average, but the six deeper than 0.1 eV were 0.4 off and the worst 1.7."}, "notes": ["Charges from +1 to −1 were calculated, in a supercell of 54 atoms whose images lie 12.0 Å apart. There, at one mean-value k-point, away from Γ, VASP relaxed ten defect structures with PBEsol, and then, with r²SCAN+rVV10, the best at each charge that the defect held. A relaxation stops, often at its first step in the second functional, once it is predicted to gain under 4 meV more in the first or 8 meV in the second, and that gain is counted. One that runs out of steps may have up to 50 meV left. The size correction (after Kumagai and Oba) uses a static permittivity of 8.3 to 8.7 by axis.", "VASP then ran DD-RSH-CAM on three of the defect's structures and on the perfect cell, with the atoms held. Those are the states that were stable in r²SCAN or might become so, with any other spin that lay lowest in PBEsol but that neither of the two could hold, and the hybrid hasn't tested any other charge. The valence-band top is the perfect cell's highest level, moved by r²SCAN's step from its k-point to the true top, and the gap of 6.8 eV is DD-RSH-CAM's by our DFT code. DD-RSH-CAM's share of exact exchange falls from 100% at short range to 30% at long range, which is the inverse of the crystal's electronic permittivity, and is half way between at 0.4 Å.", "Where Zr has a partly filled d or f shell, its levels are less sure, since its structures and spins come from semilocal functionals, and a hybrid too can misplace such a shell.", "Each charge's spin was chosen at a k-point that splits degenerate levels, and in PBEsol unless another came close there, so a higher one may be the true one. Only the nearest neighbours are listed, so longer bonds may be left out.", "The remaining notes are on the crystal's structure and ground state.", "The gap of a halide in r²SCAN+rVV10 is typically 25 to 35% too narrow, by our tests."], "values": {"host_band_gap_eV": 6.78, "stable_charges": [1, 0, -1], "transition_levels": [{"charges": "+1/0", "above_valence_band_eV": 3.73, "below_conduction_band_eV": 3.04}, {"charges": "0/-1", "above_valence_band_eV": 5.3, "below_conduction_band_eV": 1.48}]}, "structure": {"cell": {"a": 6.932, "c": 12.756}, "sites": [["Li", "2c", "1/3", "2/3", 0.25], ["Ca", "2b", 0, 0, 0], ["Y", "2d", "2/3", "1/3", 0.25], ["Br", "12i", 0.0074, 0.3499, 0.127]], "relaxed_in": "r²SCAN+rVV10", "starting_structure": "a calculated one from the Alexandria database"}, "ground_state": {"method": "r²SCAN+rVV10", "program": "our DFT code", "energy_above_hull_meV_per_atom": 9, "magnetic_order": "none"}, "notes_on_the_results": {"notes": ["As the Fermi level rises through the gap, the defect's charge goes from +1 to 0, then −1. (+1/0) lies 3.73 eV above the valence-band top and 3.04 eV below the conduction-band bottom. (0/−1) lies 5.30 eV above the valence-band top and 1.48 eV below the conduction-band bottom.", "Counting from the valence-band top, the study from r²SCAN+rVV10's energies, in HSE06's gap of 5.2 eV, has (+1/0) at 3.03 eV; (0/−1) at 4.36 eV. That puts (+1/0) 2.18 eV and (0/−1) 0.86 eV below HSE06's conduction-band bottom.", "At a charge of +1, it has 6 Br at 2.64 Å, where Y had 6 Br at 2.79 Å. At a charge of 0, with one unpaired electron and 98% of the atoms' spin on one Zr, it has 6 Br at 2.71 to 2.74 Å, where Y had 6 Br at 2.79 Å. At a charge of −1, with two unpaired electrons and 98% of the atoms' spin on one Zr, it has 6 Br at 2.82 Å, where Y had 6 Br at 2.79 Å."]}, "run_times": {"this_property": ["Our DFT code, r²SCAN DFPT permittivity and Born charges with their ground state (18 atoms, 32 k-points, further k-points of its own for the field's response): 17 s on 16 vCPUs (Intel Xeon).", "Our DFT code, RPA@r²SCAN dielectric matrix at one q-point with its ground state (18 atoms, 4 k-points, 2,215 empty bands, 100 eV screening cutoff): 3.6 min on 16 vCPUs (Intel Xeon).", "Our DFT code, DD-RSH-CAM single point (18 atoms, 12 k-points): 59 s on 16 vCPUs (Intel Xeon).", "Our DFT code, r²SCAN single point, 2 runs (18 atoms): 13 s (32 k-points) and 17 s (75 k-points) on 4 vCPUs (Intel Xeon).", "Our DFT code, r²SCAN single point with band energies (18 atoms, 32 k-points, bands at 25 k-points): 7 s on 16 vCPUs (Intel Xeon).", "Our DFT code, r²SCAN single point with band energies, 2 runs (18 atoms): 18 s (48 k-points, bands at 4 k-points) and 19 s (32 k-points, bands at 9 k-points) on 4 vCPUs (Intel Xeon).", "Our DFT code, HSE06 single point (18 atoms, 12 k-points): 29 s on 16 vCPUs (Intel Xeon).", "Our DFT code, r²SCAN DFPT Γ-point phonons, permittivity and Born charges with their ground state (18 atoms, 32 k-points, further k-points of its own for the field's response): 39 s on 16 vCPUs (Intel Xeon).", "pydefect, finite-size charge corrections, 12 runs: 2 to 3 s each on 4 vCPUs, summing to 27 s.", "Its runs, timed or not, include those on the perfect crystal, and the semilocal search for the defect's structures."]}}